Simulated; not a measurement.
{"material": "amorphous SiO₂/largely crystalline HfO₂ with an oxide layer of 75% Po and 25% In", "family": "dipole layers between amorphous silica and largely crystalline hafnia", "design": {"dopant": "Po", "codopant": "In", "share": 25}, "added_cations_1e14_per_cm2": {"In": 1.81, "Po": 5.44}, "method": "Learned potentials made this structure. NEP89 quenched the two films, and PET-MAD relaxed them, and then, with every mass set to 25 u, melted the middle of the stack at 5000 K, held it at 3200 K for 4.5 ps, cooled it to 1400 K in 9 ps and then to 100 K, and relaxed it. r²SCAN at 500 eV (PAW, Γ point, dipole correction) then relaxed it for up to 12 steps, towards 0.12 eV/Å. Atoms tagged 0 stayed where the potentials put them, and those tagged 2 moved as one body. The undoped stacks' and crystalline oxides' values were calculated beforehand in the DFT code, with the same PAW files. A threshold shift is the vacuum step of a blank, which is the same stack with a layer of HfO₂, less this stack's.", "check_against_measurements": "This method missed its check: for six elements, differences between mean shifts were 0.32 V off, where 0.25 was allowed and predicting no change gives 0.44. That supports a large change's direction, and not its size. The other quantities are unchecked. No measured shift was compared for In. No measured shift was compared for Po.", "limits": "There is no silicon channel, gate metal or fixed charge, and the layer was put at the interface by hand. The potentials have no explicit long-range electrostatics. PET-MAD's energies favour large dipoles more than r²SCAN's do, so it probably exaggerates differences between layers. The slab's free faces can set its gap. The melt's height is fixed by an assumed volume for each oxide, which the added thickness mostly repeats.", "note": "This is one small glass. Its step scatters from glass to glass by 0.6 to 1.2 V, depending on the layer, so only the mean of many is a prediction. A state's shares are as the DFT code divides it among the atoms, and another division would give other shares.", "zero_of_the_shifts": "The blank only adds HfO₂ to HfO₂, which should shift nothing, yet its vacuum step lies 0.26 ± 0.05 V from that of the stack with no layer, for an unknown cause. So the zero of these shifts is unsure by about that much, and those from the blank were mostly more negative than the measured ones.", "threshold_shift_of_all_cells_V": {"mean": -0.716, "standard_error": 0.068, "cells": 125, "mean_from_the_stack_with_no_layer": -0.455}, "r2SCAN": {"vacuum_step_hafnia_less_silica_eV": -0.634, "slab_gap_eV": 2.21, "highest_filled_state_shares": {"Si": 0.01, "O": 0.5, "Hf": 0.01, "In": 0.0, "Po": 0.47}, "lowest_empty_state_shares": {"Si": 0.01, "O": 0.46, "Hf": 0.02, "In": 0.0, "Po": 0.5}, "threshold_shift_V": 0.013, "largest_force_left_eV_per_angstrom": 0.324, "dopants": {"In": {"effective_coordination_number": 4.95, "oxygen_bond_angstrom": 2.13, "share_of_its_oxygens_on_Si": 0.5, "share_of_its_oxygens_on_Hf": 0.3}, "Po": {"effective_coordination_number": 3.33, "oxygen_bond_angstrom": 2.099, "share_of_its_oxygens_on_Si": 0.44, "share_of_its_oxygens_on_Hf": 0.33}}, "Si_O_Si_bridges": 41, "oxygens_on_one_Si": 14, "O_O_bonds": 1}, "structure_from_the_learned_potentials": {"cell_angstrom": [10.5, 10.5, 30.0], "elements": "Si O O Si Si O O O O Si O O O Si O Si O Si O O O O Si O Si Si Si Si O O Si O O O Si Si Si Si O O O O Si O O O Si O O O O O O O O Si O O O O O O O O O Si O Si O Si O Si O O O Hf O O Hf O Hf Hf Hf O O Hf Hf O Hf O O O Hf O Hf O O O O O Hf Hf O O Hf O Hf O O O O O O Hf Hf O O Hf O O O O O Hf O Hf O O O Hf O Hf O O O Hf Hf O O Hf O O O O O O O O In O O O O Po O Po Po O O Po In O Po O Po O O", "tags": "01111010111010101101110001110011001101001000010100111111110111100010000121221121212121122221121111212221221111211112212212112222221221121211212111111111111111111111111", "positions_angstrom": [[6.169, 8.598, 8.702], [2.491, 0.583, 11.304], [9.8, 3.153, 9.928], [0.267, 8.093, 11.864], [7.686, 10.265, 16.764], [3.147, 6.063, 6.943], [3.434, 5.686, 11.308], [7.966, 6.501, 6.2], [5.45, 8.287, 10.126], [9.032, 5.776, 13.114], [0.491, 2.991, 12.285], [3.481, 0.656, 8.363], [0.684, 0.652, 18.784], [1.668, 5.991, 7.633], [4.607, 10.231, 15.887], [1.436, 3.488, 6.334], [9.377, 0.712, 11.46], [2.123, 10.408, 12.72], [7.749, 8.847, 8.894], [2.096, 4.522, 17.038], [4.965, 1.218, 10.41], [1.692, 7.531, 11.438], [9.06, 3.06, 6.68], [9.16, 4.525, 7.324], [2.323, 1.757, 8.551], [10.314, 3.98, 11.199], [4.436, 3.233, 13.659], [2.045, 6.177, 10.647], [2.502, 4.258, 5.321], [5.231, 5.897, 5.543], [8.657, 7.751, 9.681], [9.057, 4.761, 11.843], [0.892, 1.212, 9.072], [1.892, 6.64, 9.113], [6.311, 7.893, 11.441], [0.47, 2.291, 13.71], [6.396, 6.218, 6.687], [4.093, 6.089, 12.767], [6.425, 4.864, 7.624], [9.197, 1.808, 7.713], [9.177, 4.044, 17.178], [5.918, 7.503, 7.543], [6.14, 3.351, 7.047], [2.119, 2.193, 6.998], [5.834, 2.175, 8.117], [2.885, 2.695, 9.784], [3.899, 4.96, 5.97], [5.323, 7.11, 12.438], [10.445, 3.09, 5.739], [4.702, 3.563, 6.298], [5.907, 4.963, 17.209], [3.374, 9.69, 13.327], [0.927, 5.044, 10.815], [0.735, 9.44, 12.711], [7.544, 6.228, 13.471], [3.542, 1.794, 10.992], [3.716, 2.618, 12.362], [8.876, 0.681, 10.08], [7.493, 2.953, 6.165], [3.543, 3.189, 15.061], [7.624, 7.121, 10.806], [9.868, 8.396, 10.553], [9.525, 1.61, 14.086], [9.209, 6.753, 8.531], [0.376, 6.528, 6.713], [5.028, 0.92, 8.781], [10.01, 7.066, 12.858], [9.854, 1.72, 9.196], [5.696, 10.062, 8.281], [9.309, 6.097, 7.083], [1.32, 4.409, 7.694], [2.191, 3.356, 15.953], [7.371, 10.034, 22.861], [8.729, 9.445, 14.025], [2.118, 2.299, 24.627], [5.622, 3.67, 23.152], [10.094, 7.755, 15.86], [2.119, 0.809, 20.854], [3.873, 6.254, 24.254], [2.05, 8.652, 21.003], [2.121, 3.669, 23.154], [5.485, 9.818, 19.342], [9.121, 8.92, 23.154], [7.359, 3.321, 19.125], [5.624, 5.108, 24.678], [7.448, 2.011, 20.631], [0.3, 7.272, 20.544], [7.37, 7.508, 22.67], [0.373, 6.255, 24.254], [0.368, 7.507, 22.67], [9.121, 7.55, 24.627], [5.616, 8.675, 21.045], [2.211, 9.882, 19.387], [5.623, 10.359, 24.677], [2.242, 4.608, 19.241], [5.761, 0.866, 20.609], [9.153, 6.048, 20.769], [9.186, 3.416, 21.012], [2.118, 7.549, 24.629], [1.988, 1.936, 16.786], [2.12, 8.919, 23.156], [7.373, 6.255, 24.253], [3.866, 7.507, 22.671], [2.016, 8.787, 16.16], [0.371, 1.006, 24.252], [0.371, 10.033, 22.864], [0.327, 1.846, 20.639], [5.658, 6.107, 20.691], [3.84, 8.562, 19.058], [7.493, 5.908, 18.931], [0.367, 2.257, 22.668], [2.084, 6.1, 20.692], [0.335, 5.791, 18.849], [9.067, 4.623, 19.31], [7.442, 7.31, 20.546], [9.121, 10.358, 24.678], [3.865, 2.257, 22.668], [5.619, 4.593, 19.258], [0.373, 4.784, 22.864], [2.122, 10.358, 24.678], [3.929, 3.322, 19.013], [5.619, 2.3, 24.623], [2.13, 3.372, 20.918], [3.874, 7.163, 20.557], [2.124, 5.107, 24.679], [3.872, 1.006, 24.252], [9.118, 2.3, 24.623], [3.872, 4.784, 22.864], [5.619, 7.55, 24.626], [9.122, 3.671, 23.152], [3.867, 5.834, 18.946], [7.372, 1.007, 24.25], [3.871, 10.033, 22.864], [9.071, 0.927, 20.456], [0.333, 3.191, 19.01], [5.621, 8.921, 23.153], [3.895, 2.005, 20.541], [7.367, 2.259, 22.667], [5.564, 3.375, 21.023], [6.433, 6.954, 17.242], [9.122, 5.109, 24.678], [9.134, 8.527, 20.95], [7.372, 4.786, 22.862], [7.96, 6.393, 16.138], [9.328, 10.349, 16.875], [0.936, 3.297, 14.905], [7.264, 0.85, 15.577], [5.344, 7.43, 15.574], [3.692, 8.449, 14.887], [7.33, 8.778, 16.337], [6.71, 8.253, 18.816], [9.5, 4.891, 14.408], [3.842, 0.564, 18.98], [5.312, 1.516, 16.139], [5.662, 2.272, 14.139], [10.475, 1.939, 17.359], [1.144, 7.049, 17.067], [6.795, 9.114, 12.457], [3.108, 6.712, 13.852], [7.88, 4.457, 15.677], [7.062, 7.969, 14.389], [1.56, 1.076, 13.74], [7.928, 0.575, 13.0], [6.793, 0.343, 17.997], [0.047, 9.624, 15.191], [4.837, 4.739, 13.34], [0.886, 8.301, 18.702]]}, "structure_after_r2SCAN": {"cell_angstrom": [10.5, 10.5, 30.0], "elements": "Si O O Si Si O O O O Si O O O Si O Si O Si O O O O Si O Si Si Si Si O O Si O O O Si Si Si Si O O O O Si O O O Si O O O O O O O O Si O O O O O O O O O Si O Si O Si O Si O O O Hf O O Hf O Hf Hf Hf O O Hf Hf O Hf O O O Hf O Hf O O O O O Hf Hf O O Hf O Hf O O O O O O Hf Hf O O Hf O O O O O Hf O Hf O O O Hf O Hf O O O Hf Hf O O Hf O O O O O O O O In O O O O Po O Po Po O O Po In O Po O Po O O", "tags": "01111010111010101101110001110011001101001000010100111111110111100010000121221121212121122221121111212221221111211112212212112222221221121211212111111111111111111111111", "positions_angstrom": [[6.169, 8.598, 8.702], [2.546, 0.589, 11.308], [9.851, 3.135, 9.961], [0.293, 8.081, 11.827], [7.74, 10.182, 16.793], [3.147, 6.063, 6.943], [3.546, 5.684, 11.22], [7.966, 6.501, 6.2], [5.449, 8.275, 10.115], [9.132, 5.786, 13.124], [0.582, 2.999, 12.35], [3.481, 0.656, 8.363], [1.065, 0.397, 18.778], [1.668, 5.991, 7.633], [4.771, 10.152, 15.546], [1.436, 3.488, 6.334], [9.384, 0.709, 11.437], [2.084, 10.353, 12.67], [7.749, 8.847, 8.894], [2.279, 4.434, 17.075], [4.993, 1.218, 10.397], [1.71, 7.445, 11.464], [9.06, 3.06, 6.68], [9.16, 4.525, 7.324], [2.323, 1.757, 8.551], [10.42, 3.954, 11.223], [4.547, 3.244, 13.628], [2.114, 6.141, 10.634], [2.502, 4.258, 5.321], [5.231, 5.897, 5.543], [8.646, 7.737, 9.675], [9.203, 4.829, 11.806], [0.892, 1.212, 9.072], [1.892, 6.64, 9.113], [6.332, 7.903, 11.43], [0.503, 2.245, 13.756], [6.396, 6.218, 6.687], [4.212, 6.004, 12.694], [6.425, 4.864, 7.624], [9.197, 1.808, 7.713], [9.415, 3.971, 17.152], [5.918, 7.503, 7.543], [6.14, 3.351, 7.047], [2.119, 2.193, 6.998], [5.834, 2.175, 8.117], [2.91, 2.688, 9.776], [3.899, 4.96, 5.97], [5.355, 7.129, 12.441], [10.445, 3.09, 5.739], [4.702, 3.563, 6.298], [6.159, 4.745, 17.173], [3.248, 9.513, 13.295], [1.088, 4.929, 10.775], [0.693, 9.506, 12.472], [7.633, 6.228, 13.426], [3.578, 1.793, 10.994], [3.792, 2.59, 12.364], [8.852, 0.696, 10.07], [7.493, 2.953, 6.165], [3.613, 3.415, 14.942], [7.61, 7.099, 10.771], [9.888, 8.327, 10.51], [9.501, 1.702, 14.07], [9.209, 6.753, 8.531], [0.376, 6.528, 6.713], [5.028, 0.92, 8.781], [10.067, 7.115, 12.904], [9.854, 1.72, 9.196], [5.696, 10.062, 8.281], [9.309, 6.097, 7.083], [1.32, 4.409, 7.694], [2.368, 3.298, 15.958], [7.673, 9.707, 22.884], [8.76, 9.512, 14.08], [2.42, 1.972, 24.649], [5.924, 3.343, 23.174], [10.301, 7.635, 16.418], [2.389, 0.548, 20.904], [4.175, 5.927, 24.277], [2.404, 8.34, 21.071], [2.423, 3.342, 23.176], [5.768, 9.554, 19.417], [9.423, 8.593, 23.176], [7.643, 3.041, 19.103], [5.926, 4.781, 24.7], [7.748, 1.735, 20.626], [0.567, 7.0, 20.577], [7.672, 7.181, 22.692], [0.675, 5.928, 24.277], [0.67, 7.18, 22.692], [9.423, 7.223, 24.65], [5.921, 8.356, 21.078], [2.53, 9.617, 19.485], [5.925, 10.032, 24.699], [2.493, 4.288, 19.269], [6.057, 0.58, 20.697], [9.447, 5.743, 20.729], [9.429, 3.114, 21.035], [2.42, 7.222, 24.652], [2.516, 1.869, 16.747], [2.422, 8.592, 23.178], [7.675, 5.928, 24.276], [4.168, 7.18, 22.693], [2.271, 8.639, 16.205], [0.674, 0.679, 24.274], [0.673, 9.706, 22.886], [0.597, 1.634, 20.592], [5.951, 5.816, 20.728], [4.143, 8.286, 19.087], [7.73, 5.64, 18.929], [0.67, 1.93, 22.69], [2.342, 5.795, 20.681], [0.581, 5.64, 18.813], [9.367, 4.305, 19.248], [7.723, 7.008, 20.538], [9.423, 10.031, 24.7], [4.167, 1.93, 22.691], [5.918, 4.345, 19.27], [0.675, 4.457, 22.887], [2.424, 10.03, 24.7], [4.215, 3.054, 19.017], [5.921, 1.973, 24.645], [2.495, 3.09, 20.973], [4.15, 6.867, 20.578], [2.426, 4.78, 24.701], [4.174, 0.679, 24.275], [9.421, 1.973, 24.646], [4.174, 4.456, 22.886], [5.921, 7.222, 24.648], [9.424, 3.344, 23.174], [4.165, 5.576, 18.966], [7.674, 0.679, 24.273], [4.173, 9.706, 22.886], [9.369, 0.66, 20.38], [0.664, 3.048, 19.107], [5.923, 8.594, 23.176], [4.192, 1.743, 20.57], [7.669, 1.932, 22.689], [5.863, 3.1, 21.026], [6.579, 6.773, 17.224], [9.425, 4.782, 24.7], [9.422, 8.228, 20.981], [7.674, 4.459, 22.884], [8.094, 6.308, 16.087], [9.334, 10.185, 16.982], [1.007, 3.114, 15.043], [7.317, 0.866, 15.683], [5.443, 7.25, 15.574], [3.826, 8.283, 14.796], [7.312, 8.721, 16.303], [7.007, 8.016, 18.82], [9.638, 4.87, 14.373], [4.135, 0.298, 19.037], [5.338, 1.376, 16.111], [5.706, 2.244, 14.197], [10.956, 1.332, 17.12], [1.458, 6.821, 17.22], [6.834, 9.114, 12.415], [3.212, 6.513, 13.822], [8.127, 4.346, 15.727], [7.177, 7.945, 14.371], [1.545, 0.988, 13.741], [8.008, 0.525, 13.053], [6.83, 0.188, 18.039], [0.363, 9.366, 15.403], [5.064, 4.676, 13.146], [1.23, 8.092, 18.828]]}, "run_times": ["melt and quench of 2 cells with the learned potential PET-MAD, 64 runs (167 atoms): 2,156 to 4,934 s each on 4 vCPUs (AMD EPYC, Intel Xeon).", "r²SCAN relaxation, 125 runs (167 atoms): 555 to 2,486 s each on 16 vCPUs (AMD EPYC, Intel Xeon).", "HSE06 single point, 4 runs (167 atoms): 668 to 1,699 s each on 16 vCPUs (AMD EPYC, Intel Xeon)."]}